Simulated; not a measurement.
{"material": "amorphous Al₀.₆Si₀.₄O₁.₇ on InGaP₂", "family": "amorphous insulators on silicon, germanium and other cubic channels", "design": {"channel": "InGaP2", "host": "Al", "guest": "Si", "share": 0.4, "nitrogen": 0}, "what": "one cell of amorphous Al₀.₆Si₀.₄O₁.₇", "formula": "Al26O73Si17", "method": "Quenched from the melt with the learned potential PET-MAD, which also gave the vibrations, and relaxed with its cell in r²SCAN (our DFT code). The gap with vibrations is from one snapshot, so its difference from the gap at rest is noisy. A gap is at Γ. It passes over one filled level for every 20 anions, and up to as many empty ones that are spread over fewer than ten atoms. The optical permittivity is from r²SCAN in VASP.", "check_against_measurements": {"summary": "This method failed its check, against internal photoemission from one group on 12 channels and photoemission from seven groups on silicon. Between channels, a change in the insulator's conduction edge over the channel's valence edge was 0.68 eV off (root mean square), where 0.5 was allowed and predicting no change gives 0.70. A change of insulator was 0.69 eV off for electrons, against 0.64, and 0.87 for holes, against 0.92. Without silica, both were about twice as far off as predicting no change. Against internal photoemission, the conduction edges of insulators other than silica lay 0.5 eV too low on silicon, on average, and 0.5 eV too high on germanium. Barriers for holes were 0.7 eV too high on average, and Al₂O₃'s and HfO₂'s on silicon 0.9 to 2.3 eV too high. Nine of the alloy channels weren't compared, SiGe among them. The channel's gap, which the barrier for electrons subtracts, is unchecked, as are the density, the permittivity and the bonds.", "properties": {}}, "caveats": ["By our own rule, a cell is partly crystallised if its cations' strongest Bragg peak is over half a perfect crystal's. Glassy ones have 0.15 to 0.4 of it, and some lie between.", "The hybrid's gaps of these glasses can miss those of real films by about 2 eV either way. Silica's is 9.9 eV against a measured 8.9 (Afanas'ev and Stesmans, 2000)."], "quench_ps": 13.8, "partly_crystallised": false, "density_g_cm3": 2.575, "optical_permittivity_zz": 2.414, "gap_ev": {"r2scan": 4.845, "hse06": 5.95, "dielectric_dependent_pbe0": 8.392, "dielectric_dependent_pbe0_with_vibrations": 8.117}, "cations": {"Al": {"anions_around": 4.308, "median_bond_angstrom": 1.793}, "Si": {"anions_around": 4.0, "median_bond_angstrom": 1.623}}, "largest_force_left_ev_angstrom": 0.033, "structure_from_learned_potential": {"lattice_angstrom": [[11.563, 0.0, 0.0], [0.0, 11.563, 0.0], [0.0, 0.0, 11.563]], "sites_fractional": [["Al", 0.6254, 0.2949, 0.4038], ["O", 0.3918, 0.9923, 0.9697], ["O", 0.834, 0.5646, 0.902], ["O", 0.1908, 0.1742, 0.5629], ["O", 0.4323, 0.663, 0.7722], ["O", 0.3456, 0.7974, 0.3872], ["Al", 0.1132, 0.9834, 0.7766], ["Al", 0.0209, 0.4577, 0.3714], ["O", 0.1075, 0.3573, 0.4388], ["Si", 0.7969, 0.4572, 0.2553], ["O", 0.3252, 0.3269, 0.4904], ["O", 0.8597, 0.3227, 0.9198], ["Si", 0.3102, 0.043, 0.0885], ["Si", 0.2907, 0.705, 0.127], ["O", 0.5118, 0.417, 0.4181], ["O", 0.6292, 0.3045, 0.018], ["O", 0.5826, 0.8856, 0.0774], ["Si", 0.0926, 0.9368, 0.1833], ["O", 0.7083, 0.1689, 0.4107], ["O", 0.1663, 0.9639, 0.6176], ["Al", 0.3925, 0.4472, 0.1468], ["Al", 0.1412, 0.4457, 0.7802], ["O", 0.9127, 0.9327, 0.5274], ["O", 0.1573, 0.9274, 0.3112], ["Al", 0.8617, 0.4385, 0.8291], ["Al", 0.5247, 0.8012, 0.2505], ["O", 0.922, 0.4016, 0.2757], ["O", 0.8156, 0.9517, 0.094], ["O", 0.1385, 0.7642, 0.4651], ["O", 0.1938, 0.5736, 0.8569], ["O", 0.7452, 0.8877, 0.6915], ["O", 0.2333, 0.7413, 0.0078], ["O", 0.3888, 0.043, 0.202], ["O", 0.7652, 0.4368, 0.7012], ["Al", 0.6826, 0.8092, 0.8066], ["Si", 0.4268, 0.7095, 0.6412], ["O", 0.2005, 0.9577, 0.0946], ["O", 0.8054, 0.1224, 0.6276], ["O", 0.968, 0.9888, 0.769], ["Al", 0.9427, 0.7031, 0.2163], ["Al", 0.0185, 0.6819, 0.4278], ["O", 0.7017, 0.3899, 0.3236], ["Si", 0.4034, 0.3344, 0.3795], ["O", 0.9161, 0.7755, 0.3614], ["O", 0.9936, 0.4797, 0.743], ["O", 0.8495, 0.6942, 0.096], ["Si", 0.5379, 0.9553, 0.9665], ["Al", 0.2541, 0.4935, 0.9707], ["O", 0.597, 0.0797, 0.9541], ["O", 0.6368, 0.2604, 0.7899], ["Al", 0.7305, 0.8306, 0.0925], ["Al", 0.5314, 0.5658, 0.4549], ["Al", 0.6522, 0.892, 0.57], ["Si", 0.9886, 0.5884, 0.6462], ["O", 0.6387, 0.281, 0.5706], ["Al", 0.7336, 0.5865, 0.642], ["O", 0.9935, 0.5506, 0.5064], ["O", 0.5147, 0.9248, 0.3586], ["Si", 0.8703, 0.6862, 0.9557], ["Al", 0.421, 0.8797, 0.4836], ["Al", 0.868, 0.9886, 0.6631], ["O", 0.2909, 0.5589, 0.1064], ["Al", 0.1729, 0.8042, 0.6327], ["O", 0.8402, 0.9935, 0.3123], ["O", 0.6568, 0.6669, 0.7477], ["O", 0.7641, 0.7829, 0.9326], ["O", 0.5372, 0.4757, 0.1545], ["O", 0.6066, 0.0345, 0.5597], ["O", 0.4166, 0.7507, 0.1555], ["O", 0.8214, 0.1743, 0.1426], ["O", 0.0968, 0.6714, 0.663], ["O", 0.4273, 0.6044, 0.5528], ["O", 0.5571, 0.8798, 0.8508], ["O", 0.4091, 0.2076, 0.8717], ["O", 0.9981, 0.7172, 0.9174], ["O", 0.3662, 0.0556, 0.6828], ["Si", 0.8522, 0.8967, 0.41], ["O", 0.3653, 0.3911, 0.006], ["Si", 0.6972, 0.1406, 0.5456], ["Si", 0.6433, 0.3551, 0.6936], ["Si", 0.2157, 0.8057, 0.3491], ["O", 0.2706, 0.1726, 0.0629], ["O", 0.0087, 0.0481, 0.177], ["O", 0.0321, 0.5994, 0.3004], ["Si", 0.2675, 0.0591, 0.5841], ["O", 0.5467, 0.6729, 0.3484], ["O", 0.7285, 0.8298, 0.4497], ["O", 0.6779, 0.5925, 0.5017], ["O", 0.3403, 0.3753, 0.2649], ["O", 0.8003, 0.5939, 0.2906], ["O", 0.6816, 0.7827, 0.2311], ["O", 0.1799, 0.3664, 0.9062], ["O", 0.2098, 0.7176, 0.2407], ["O", 0.5519, 0.4593, 0.7019], ["Al", 0.2893, 0.2653, 0.9508], ["Al", 0.7915, 0.2821, 0.045], ["O", 0.1998, 0.0857, 0.8446], ["O", 0.3234, 0.7999, 0.6124], ["Si", 0.1947, 0.3131, 0.5375], ["O", 0.5928, 0.52, 0.9401], ["Al", 0.561, 0.2149, 0.908], ["O", 0.7593, 0.4364, 0.1128], ["Al", 0.1445, 0.7247, 0.8888], ["Al", 0.3469, 0.0712, 0.8298], ["Si", 0.8668, 0.0462, 0.1796], ["Al", 0.5492, 0.572, 0.8055], ["O", 0.8675, 0.6514, 0.6536], ["O", 0.1873, 0.3852, 0.6556], ["O", 0.0241, 0.8189, 0.1622], ["O", 0.524, 0.8101, 0.5845], ["Al", 0.4419, 0.06, 0.34], ["O", 0.1667, 0.8376, 0.7896], ["O", 0.3479, 0.0217, 0.4688], ["Si", 0.6239, 0.4448, 0.0522], ["Al", 0.7006, 0.6927, 0.3592], ["O", 0.4817, 0.2134, 0.3627]]}, "structure_after_r2scan": {"lattice_angstrom": [[12.056, 0.014, -0.168], [0.014, 11.243, 0.031], [-0.168, 0.031, 11.168]], "sites_fractional": [["Al", 0.5911, 0.2954, 0.3912], ["O", 0.3889, 0.9923, 0.9672], ["O", 0.838, 0.5565, 0.906], ["O", 0.2189, 0.1941, 0.5714], ["O", 0.4182, 0.6142, 0.798], ["O", 0.3476, 0.8158, 0.4419], ["Al", 0.1042, 0.009, 0.7544], ["Al", 0.0163, 0.4519, 0.3684], ["O", 0.1069, 0.3451, 0.4199], ["Si", 0.7897, 0.435, 0.2725], ["O", 0.3172, 0.3645, 0.4715], ["O", 0.8614, 0.3076, 0.9248], ["Si", 0.3153, 0.0657, 0.0832], ["Si", 0.3006, 0.731, 0.1143], ["O", 0.506, 0.4323, 0.4055], ["O", 0.634, 0.2825, 0.0159], ["O", 0.5896, 0.9078, 0.1002], ["Si", 0.1101, 0.9561, 0.1961], ["O", 0.6117, 0.1315, 0.3901], ["O", 0.1753, 0.9741, 0.5983], ["Al", 0.405, 0.4743, 0.1202], ["Al", 0.1402, 0.4706, 0.768], ["O", 0.9146, 0.9013, 0.5532], ["O", 0.1909, 0.941, 0.3158], ["Al", 0.8654, 0.4275, 0.8325], ["Al", 0.5336, 0.8154, 0.2391], ["O", 0.916, 0.394, 0.2769], ["O", 0.8371, 0.9381, 0.113], ["O", 0.1482, 0.7684, 0.4605], ["O", 0.1837, 0.6075, 0.8382], ["O", 0.7373, 0.8776, 0.719], ["O", 0.2212, 0.7795, 0.008], ["O", 0.401, 0.0553, 0.1916], ["O", 0.7669, 0.4173, 0.6971], ["Al", 0.6761, 0.7887, 0.8334], ["Si", 0.407, 0.6947, 0.6604], ["O", 0.1964, 0.0027, 0.0963], ["O", 0.7723, 0.0843, 0.5842], ["O", 0.9649, 0.039, 0.7521], ["Al", 0.9782, 0.7115, 0.2238], ["Al", 0.0309, 0.6763, 0.4517], ["O", 0.7124, 0.3434, 0.3392], ["Si", 0.3888, 0.3682, 0.3562], ["O", 0.9232, 0.7658, 0.3698], ["O", 0.99, 0.4789, 0.7476], ["O", 0.8852, 0.6621, 0.1177], ["Si", 0.5253, 0.9413, 0.9743], ["Al", 0.3107, 0.5438, 0.9028], ["O", 0.5913, 0.0535, 0.9265], ["O", 0.654, 0.2302, 0.7813], ["Al", 0.7289, 0.8423, 0.105], ["Al", 0.5149, 0.5796, 0.4586], ["Al", 0.6471, 0.8569, 0.5934], ["Si", 0.9619, 0.5802, 0.6402], ["O", 0.6255, 0.2602, 0.5585], ["Al", 0.7185, 0.5702, 0.6498], ["O", 0.9683, 0.5299, 0.5028], ["O", 0.5142, 0.9276, 0.3502], ["Si", 0.8764, 0.674, 0.9745], ["Al", 0.4492, 0.912, 0.4936], ["Al", 0.8572, 0.9835, 0.6691], ["O", 0.3265, 0.5955, 0.0591], ["Al", 0.1633, 0.8095, 0.6266], ["O", 0.8396, 0.9893, 0.3376], ["O", 0.644, 0.653, 0.7573], ["O", 0.7623, 0.7676, 0.9627], ["O", 0.5435, 0.4566, 0.1613], ["O", 0.5771, 0.9959, 0.5675], ["O", 0.4202, 0.7884, 0.1378], ["O", 0.8231, 0.1645, 0.1583], ["O", 0.0547, 0.683, 0.6221], ["O", 0.4169, 0.5917, 0.5651], ["O", 0.5461, 0.8342, 0.8818], ["O", 0.4233, 0.2083, 0.8516], ["O", 0.9871, 0.7253, 0.9202], ["O", 0.3724, 0.0324, 0.6783], ["Si", 0.8528, 0.8776, 0.4284], ["O", 0.4057, 0.4221, 0.9695], ["Si", 0.6533, 0.1102, 0.5284], ["Si", 0.6516, 0.333, 0.6871], ["Si", 0.2384, 0.8124, 0.3611], ["O", 0.2972, 0.2012, 0.0429], ["O", 0.0121, 0.0533, 0.2111], ["O", 0.0491, 0.5986, 0.3123], ["Si", 0.28, 0.0661, 0.5733], ["O", 0.5368, 0.6833, 0.345], ["O", 0.7284, 0.8163, 0.4645], ["O", 0.6546, 0.595, 0.5118], ["O", 0.332, 0.4276, 0.2411], ["O", 0.7727, 0.5681, 0.3138], ["O", 0.6845, 0.7733, 0.2337], ["O", 0.2284, 0.3982, 0.8694], ["O", 0.2472, 0.7219, 0.2476], ["O", 0.5632, 0.4386, 0.7032], ["Al", 0.3245, 0.2959, 0.9277], ["Al", 0.7942, 0.2699, 0.0516], ["O", 0.2055, 0.0937, 0.8265], ["O", 0.295, 0.7623, 0.672], ["Si", 0.1985, 0.3308, 0.5249], ["O", 0.6161, 0.5108, 0.9488], ["Al", 0.568, 0.1984, 0.896], ["O", 0.7555, 0.4154, 0.1236], ["Al", 0.1259, 0.7475, 0.8923], ["Al", 0.3455, 0.0717, 0.8235], ["Si", 0.877, 0.0403, 0.2036], ["Al", 0.5508, 0.5458, 0.8163], ["O", 0.845, 0.6385, 0.6586], ["O", 0.1752, 0.4212, 0.6311], ["O", 0.0534, 0.8293, 0.1726], ["O", 0.5068, 0.7967, 0.612], ["Al", 0.4634, 0.0798, 0.33], ["O", 0.1228, 0.8531, 0.776], ["O", 0.3675, 0.0506, 0.4606], ["Si", 0.6283, 0.4239, 0.0604], ["Al", 0.6886, 0.6803, 0.3648], ["O", 0.4535, 0.2435, 0.3298]]}, "run_times": ["r²SCAN and HSE06 on the channel's crystal in our DFT code (8 atoms): 85 s on 16 vCPUs (Intel Xeon).", "melt, quench and vibrations of the glass with PET-MAD, 6 runs (116 atoms): 2,317 to 2,415 s each on 4 vCPUs (AMD EPYC).", "r²SCAN relaxation of the glass in our DFT code, 6 runs (116 atoms): 118 to 211 s each on 16 vCPUs (AMD EPYC, Intel Xeon).", "levels of the glass in our DFT code, once with HSE06 and twice with dielectric-dependent PBE0, 6 runs (116 atoms): 167 to 314 s each on 16 vCPUs (AMD EPYC, Intel Xeon).", "melt and quench of the insulator on the channel with PET-MAD, 10 runs (254 atoms): 779 to 1,832 s each on 16 vCPUs (AMD EPYC, Intel Xeon).", "r²SCAN relaxation of the stack in our DFT code, 10 runs (254 atoms): 167 to 515 s each on 16 vCPUs (AMD EPYC, Intel Xeon)."]}